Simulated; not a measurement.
{"material": "amorphous Zr₅₇Mg₂₉La₁₄ oxynitride with 50% N", "nominal_atomic_percent": {"La": 6.06, "Mg": 12.54, "N": 28.37, "O": 28.37, "Zr": 24.65}, "how_its_cells_were_made": "The learned potential PET-MAD-S 1.6 cooled 6 melts of about 99 atoms (starting temperature 3700 to 4100 K) at 82 to 260 K/ps, with its pressure corrected to DFT's, to 45% of their starting temperature, and then to 300 K in a few ps. VASP, in r²SCAN+rVV10 without spin, then relaxed each glass's atoms and volume at 0 K. Springs kept the hot anions from pairing. So fast a quench leaves more disorder than a real glass has, and the composition may really crystallise or unmix.", "cells": 6, "density": {"method": "The volume that VASP's r²SCAN+rVV10 gave after the learned potential's quench.", "known_error": "It was 4% from the measured density (root mean square) in 45 oxide glasses and dense films.", "g_per_cm3": 5.09}, "thermal_conductivity": {"method": "Calculated by the harmonic theory of Allen and Feldman, in r²SCAN+rVV10 without spin, by our plane-wave PAW DFT code. That relaxed each cell's atoms again at its volume, to 0.003 eV/Å, and found its force constants by perturbation theory, at 500 eV and Γ. They were interpolated to 4×4×4 wavevectors, with the long-ranged forces of the Born charges. A mode's diffusivity sums its couplings to the others by the heat flux, and we gave that sum's delta function a Gaussian's standard deviation of 1.1 to 1.2 meV, which is four spacings of the lower half of the modes. The modes have Bose–Einstein statistics, and the structure is frozen at every temperature. Anharmonicity, the long free paths of sound waves, any electrons' heat and a film's interfaces are left out.", "known_error": "It usually reads low, and it failed its check on films. For about 55 bulk oxide glasses at room temperature, it gave a median 0.8 of the measured value, and 0.65 to 1.1 for eight in ten. About a quarter of those were measured as diffusivities, which we multiplied by our own heat capacities. For 19 oxide and nitride films the median was 0.8 too, but that range was 0.5 to 1.6, and it predicted the changes between one laboratory's films no better than assuming none. In–Zn and In–Ga–Zn oxides read 0.45 to 0.75, and no oxide of Hf or Zr could be checked. Other temperatures are nearly unchecked, and the cold values can be much lower still, as Si₃N₄'s was at 100 K.", "numerical_tests": "In tests on three to fourteen oxide cells each, other k-points, a higher cutoff or HSE06 moved the value at 300 K by under 2%. Twice the atoms moved Al₂O₃'s by 2%, and SiO₂'s by −1 ± 8%. VASP's force constants, with our own sum, agreed within 3% in two cells.", "cautions": ["Some of these results are doubtful; see the notes after them."], "at_300_k_w_per_m_k": 0.9, "its_standard_error_over_the_cells": 0.01, "by_cell_at_300_k_w_per_m_k": {"1": 0.914, "2": 0.883, "3": 0.939, "4": 0.923, "5": 0.88, "6": 0.859}, "thermal_diffusivity_at_300_k_mm2_per_s": 0.391, "by_temperature_w_per_m_k": {"100 K": 0.445, "150 K": 0.625, "200 K": 0.752, "250 K": 0.839, "300 K": 0.9, "400 K": 0.973, "500 K": 1.01, "600 K": 1.04}, "notes_on_the_results": {"cautions": ["In cell 1, the Bragg reflections are near or over our limit for a glass, so there may be some crystalline order."]}}, "minimum_thermal_conductivity": {"method": "Cahill and Pohl's formula, for comparison, with the speeds of sound from Voigt's averages of VASP's r²SCAN+rVV10 elastic constants. For those a learned potential proposed how the ions follow a strain.", "known_error": "For about 75 oxides and nitrides, the value at 300 K was a median 1.0 times the measured one, and 0.7 to 1.6 for eight in ten. Such cells' Young's moduli average about a fifth under the measured ones, so the speeds are probably a tenth low.", "longitudinal_and_transverse_speeds_km_per_s": [5.81, 2.98], "at_300_k_w_per_m_k": 0.99, "at_high_temperature_w_per_m_k": 1.1}, "thermodynamics": {"method": "Our harmonic sums over the same r²SCAN+rVV10 modes of our DFT code, at constant volume.", "known_error": "They weren't checked against measurements. They leave out anharmonicity, expansion, the glass transition and the configurational entropy.", "heat_capacity_j_per_g_k": {"100 K": 0.18, "150 K": 0.279, "200 K": 0.356, "250 K": 0.412, "300 K": 0.451, "400 K": 0.501, "500 K": 0.528, "600 K": 0.545}, "vibrational_entropy_at_300_k_j_per_k_and_mole_of_atoms": 19.7, "zero_point_energy_mev_per_atom": 66.1}, "vibrations": {"method": "Our sums over the same harmonic r²SCAN+rVV10 modes and Allen–Feldman diffusivities of our DFT code, with the cells pooled. A participation ratio is 1 where all atoms share a mode's energy equally.", "known_error": "They weren't checked against measurements. In four cells of various glasses, VASP's wavenumbers agreed within about 5 cm⁻¹ (root mean square). So small a cell describes the lowest band poorly, and overstates a localised mode's participation ratio.", "columns": ["per cent of the modes", "their mean diffusivity in mm²/s", "per cent of the conductivity at 300 K", "their mean participation ratio at Γ", "per cent of the infrared intensity at Γ, by the Born charges of every cell"], "by_wavenumber_per_cm": {"0 to 50": [1.4, 1.111, 5.1, 0.15, 0.1], "50 to 100": [6.5, 0.601, 12.8, 0.21, 1.1], "100 to 150": [9.1, 0.495, 14.5, 0.3, 2.2], "150 to 200": [9.2, 0.443, 12.8, 0.35, 3.6], "200 to 250": [8.9, 0.405, 10.9, 0.4, 5.6], "250 to 300": [8.7, 0.363, 9.1, 0.41, 9.3], "300 to 350": [8.2, 0.322, 7.2, 0.4, 10.1], "350 to 400": [8.2, 0.322, 6.7, 0.37, 13.6], "400 to 450": [8.1, 0.311, 6.0, 0.36, 14.6], "450 to 500": [7.5, 0.292, 4.8, 0.33, 13.1], "500 to 550": [6.7, 0.275, 3.7, 0.3, 10.9], "550 to 600": [5.2, 0.262, 2.5, 0.27, 6.8], "600 to 650": [3.6, 0.252, 1.5, 0.21, 2.6], "650 to 700": [3.1, 0.269, 1.2, 0.2, 2.4], "700 to 750": [2.7, 0.207, 0.7, 0.15, 2.0], "750 to 800": [2.1, 0.14, 0.4, 0.08, 1.4], "800 to 850": [0.8, 0.085, 0.1, 0.05, 0.5], "850 to 900": [0.1, 0.026, 0.0, 0.02, 0.1]}}, "dielectric_response": {"method": "Perturbation theory in r²SCAN+rVV10 by our DFT code, on a shifted 2×2×2 mesh, with the ions' part from the harmonic modes at Γ. One soft mode can dominate that part in a cell, so these are medians over every cell.", "known_error": "These weren't themselves checked against measurements. In 356 oxide cells both constants were a median 2% above those of a method in VASP, whose static constant erred by about 25% against measured oxides. That one was 1.6 to 1.8 times too high for five of nine films with much La or Zr, and only 0.4 to 0.6 of the four highest measured constants, those of Nb₂O₅, SrTa₂O₆, LaLuO₃ and a bismuth borate.", "electronic_dielectric_constant": 5.65, "static_dielectric_constant": 24.5, "mean_born_charges_e": {"La": 4.25, "Mg": 2.1, "N": -3.22, "O": -2.61, "Zr": 4.6}}, "notes_on_the_results": {"remarks": ["1 of the 6 melts showed Bragg peaks at first, and ended amorphous only when cooled again, faster."]}, "run_times": ["r²SCAN+rVV10 relaxation, perturbation theory with a field and Allen–Feldman sums in our DFT code, 6 runs (97 to 100 atoms): 521 to 702 s each on 16 vCPUs (AMD EPYC)."]}